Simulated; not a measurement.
{"formula": "CsNpO2(CO3)", "space_group": "P6_3/mmc", "property": "band gap", "method": {"name": "HSE06, without phonons or spin–orbit coupling", "program": "dft", "known_error": "We have no test on such magnets, and in our tests on four magnetic dioxides of actinides HSE06 missed the measured gap by 0.3 eV on average."}, "notes": ["Whether the gap is direct is judged in the zone of the magnetic cell, which is twice as large as the crystal's primitive cell and folds its bands.", "Spin–orbit coupling, which is left out, splits a partly filled f shell, and may change this gap markedly.", "The remaining notes are on the crystal's structure and ground state.", "A partly filled 5f shell has several states in r²SCAN, and a calculation can end in one that is up to 0.1 eV per atom above the lowest, with another gap and another ranking of the magnetic orders.", "The ground state's moments on neptunium are the spins alone, without the orbital moments that spin–orbit coupling brings. The real moments on neptunium, and their order, may be quite different, or they may vanish.", "r²SCAN puts the filled 5f levels of neptunium too high and the empty ones too low, so the real gap may be much wider than r²SCAN's, as it was by 1.5 to 2 eV in our tests of three dioxides.", "r²SCAN can choose the wrong magnetic order, or give one to a crystal that really has none."], "caution": "Some of these results are doubtful; see the notes after them.", "structure": {"cell": {"a": 5.132, "c": 12.137}, "sites": [["Cs", "2a", 0, 0, 0], ["Np", "2c", "1/3", "2/3", 0.25], ["C", "2d", "1/3", "2/3", 0.75], ["O", "4f", "1/3", "2/3", 0.1], ["O", "6h", 0.8111, 0.6222, 0.25]], "relaxed_in": "r²SCAN", "starting_structure": "a guess, made by putting other elements into another crystal's structure, and relaxing or resizing it with learned potentials"}, "values": {"band_gap_eV": 4.05, "gap_type": "indirect", "least_direct_gap_eV": 4.12, "band_gap_with_spin_orbit_eV": null}, "ground_state": {"method": "r²SCAN", "program": "dft", "energy_above_hull_meV_per_atom": 0, "band_gap_eV": 1.74, "band_gap_with_spin_orbit_eV": 1.64, "magnetic_order": "antiferromagnetic", "kind_of_order_is_decided_in_this_method": false}, "notes_on_the_results": {"notes": ["HSE06's state is the lower of two that were found with the d or f orbitals filled differently, by 4 meV per atom.", "HSE06 with spin–orbit coupling isn't set up here for magnets. The change that the coupling makes in r²SCAN would leave a gap of 3.95 eV, but what it does to this partly filled shell there needn't hold in HSE06.", "The remaining notes are on the crystal's structure and ground state.", "The magnetic order is undecided, since the lowest states are too close to rank with confidence.", "The gap depends on the order: in r²SCAN and on the same k-points, another state, with a net moment of 2.0 μB per formula unit, has a gap that is 0.12 eV narrower.", "In its magnetic order, a distortion strains the crystal by up to 0.4% and shifts atoms by up to 0.03 Å, which is averaged out in the structure that is given."]}, "run_times": {"this_property": ["HSE06 single point with band energies, 2 runs (32 atoms, 15 k-points, bands at 6 k-points, spin-polarised): 12 to 27 min each on 16 vCPUs.", "PBEsol+U single point, 2 runs (32 atoms, 6 k-points, spin-polarised): 37 s to 2.9 min each on 4 vCPUs (Intel Xeon).", "PBEsol+U search for the lowest filling of the orbitals (32 atoms, 6 k-points, spin-polarised, light settings): 3.1 min on 4 vCPUs (Intel Xeon).", "Together these used 11 vCPU-hours."]}}